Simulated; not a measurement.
{"formula": "Ba2PtGa5", "space_group": "Cmcm", "property": "Bader charges", "method": {"name": "r²SCAN, with Bader's analysis of the density", "program": "our DFT code", "known_error": "In our tests on over 100 crystals, our DFT code's and VASP's mean charges of an element differed by 0.01 e in the median, and by about 0.3 e at most, in perchlorates, where our DFT code's match a calculation with all the electrons."}, "notes": ["Sites are numbered by element in the order of the structure's list, and are given only where an element's atoms differ by 0.05 e or more.", "A Bader charge is not an oxidation state: in a salt it's usually smaller, and in an alloy it also counts how the atoms share the space.", "Our own script averages the atoms' charges, and gives any maximum of the density on a bond between two like atoms of a non-metal or metalloid to those atoms.", "Electrons between the atoms, as in an electride, count as an atom's unless the density has a maximum there.", "The values leave out spin–orbit coupling."], "values": {"mean_charges_e": {"Ba": 1.23, "Pt": -1.27, "Ga": -0.24}, "charges_of_unlike_sites_e": {"Ba1": 1.27, "Ba2": 1.2, "Ga1": -0.1, "Ga2": -0.36, "Ga3": -0.2}, "mean_basin_volumes_Å3": {"Ba": 25.5, "Pt": 30.8, "Ga": 21.9}}, "structure": {"cell": {"a": 4.594, "b": 18.015, "c": 9.244}, "sites": [["Ba", "4a", 0, 0, 0], ["Ba", "4c", 0, 0.2042, 0.25], ["Pt", "4c", 0, 0.5645, 0.25], ["Ga", "4c", 0, 0.4233, 0.25], ["Ga", "8f", 0, 0.1803, 0.6114], ["Ga", "8f", 0, 0.3584, 0.5154]], "relaxed_in": "r²SCAN", "starting_structure": "a calculated one from the Alexandria database"}, "ground_state": {"method": "r²SCAN", "program": "our DFT code", "energy_above_hull_meV_per_atom": 78, "magnetic_order": "none"}, "run_times": {"this_property": ["Our DFT code, r²SCAN single point with Bader charges (16 atoms, 270 k-points): 21 s on 16 vCPUs (AMD EPYC)."]}}